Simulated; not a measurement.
{"material": "Fm-3m TiC(100) on P6₃/mmc Nb₄AlC₃(0001)", "family": "joints between two conductors", "design": {"substrate": "Nb4AlC3", "film": "TiC", "fit": 1}, "method": "One abrupt interface between two stoichiometric slabs in vacuum, at 0 K, with the film strained to the substrate. Indices are on the axes of each space group's standard setting. Each crystal was relaxed beforehand in r²SCAN+rVV10 in VASP. The learned potential PET-MAD ranked its faces and endings, and with D3 chose the arrangement, and but for magnetic metals and some other magnets set the film's thinning and inner displacements and each slab's far face, which DFT holds as they are. r²SCAN+rVV10 in our DFT code (PAW, 480 eV, dipole correction) relaxed up to 6 Å on each side of the interface, and the same atoms of each slab alone, for up to three pairs of endings. The values are those of the pair with the highest work of separation less the cost of its two cuts, which is the potential's less what the bare slabs gain in DFT.", "check_against_measurements": {"summary": "The works were compared with published values for 30 pairs. The 6 pairs of solid elements, whose values rest on estimated surface energies, were 0.27 J/m² off (root mean square), but the 24 of a metal on a carbide, nitride or boride, mostly measured as liquid drops and then raised by 28% (the median by which the solid metals' calculated surface energies exceed their liquids' measured surface tensions), were 1.3 J/m² too high on average, and their differences hardly beat predicting none (1.15 against 1.26 J/m²). The work functions of 41 faces, nearly all of elements, were 0.31 eV off, and 0.11 eV too low on average. Works between other compounds, and the distance, are unchecked. About a fifth of the library was added after this comparison: most of its magnets, ordered alloys and semimetals, every crystal of over 24 atoms, and those with Pr, Nd or a noble gas.", "properties": {"work of separation": {"bar": "missed, with an error in a change of 1.18 J/m², against a bar of 0.45 and 1.44 for predicting no change", "least_change_taken_as_resolved": "1.45 J/m²"}, "contact potential": {"bar": "missed, with an error in a change of 0.41 eV, against a bar of 0.30 and 0.82 for predicting no change", "least_change_taken_as_resolved": "0.45 eV"}}}, "warnings": ["Nothing tests how far the two crystals would react in time, or whether this interface could be grown. Other faces, endings or oxygen contents can give very different values."], "substrate": {"formula": "Nb4AlC3", "space_group": "P6_3/mmc", "lattice_lengths_A": [3.135, 3.135, 24.262], "face": "(0001)", "cells_in_the_ending": 1, "outer_planes_before_relaxing": "Nb, C at 1.2 Å, Nb at 2.5 Å", "on_the_relaxed_bare_face": "each element's outermost atom lies at a depth of 0.0 Å for Nb, 1.1 Å for C and 9.8 Å for Al", "bare_work_function_eV": 4.59}, "film": {"formula": "TiC", "space_group": "Fm-3m", "lattice_lengths_A": [4.326, 4.326, 4.326], "face": "(100)", "cells_in_the_ending": 1, "outer_planes_before_relaxing": "TiC, TiC at 2.2 Å", "on_the_relaxed_bare_face": "each element's outermost atom lies at a depth of 0.0 Å for C and 0.1 Å for Ti", "note": "The lattice lengths are the unstrained crystal's, and the bare levels the strained film's.", "bare_work_function_eV": 4.66}, "fit": "7 cells of TiC(100) on 8 of Nb₄AlC₃(0001), with [011] along [11-20], in 68.1 Å² and 148 atoms; the film is strained by +2.5% and +1.5% in the plane and −0.7% along its normal", "values": {"work_of_separation_J_per_m2": 3.97, "shortest_distance_across_A": 2.23, "contact_potential_eV": 0.07}, "standard_errors": {}, "definitions": {"work_of_separation_J_per_m2": "The energy to part the interface into two relaxed slabs, with the film still strained.", "shortest_distance_across_A": "The shortest distance between an atom of the substrate and one of the film.", "contact_potential_eV": "The film's work function less the substrate's, on the bare faces that join."}, "search": ["the learned potential PET-MAD, with D3's dispersion, relaxed 32 placings of 2 pairs of endings, and has a work of separation of 4.71 J/m² for this one", "Nb₄AlC₃ ends, before relaxing and in one cell of its face, in Nb, C at 1.2 Å, Nb at 2.5 Å", "TiC ends, before relaxing and in one cell of its face, in TiC, TiC at 2.2 Å"], "other_endings": ["in the same DFT with Nb₄AlC₃ ending in Al, Nb at 2.3 Å, which ranks 0.72 J/m² behind: contact potential +0.35 eV and work of separation 3.25 J/m², with a bare work function of 4.31 eV for Nb₄AlC₃ and C–Al nearest across (its joined cell's furthest atom, of Al, moved 1.69 Å; less sure, for a rearranged joined cell)"], "bonding": "shortest distance across 2.23 Å (C–Nb, the film's atom first); contacts within 1.17 times their covalent radii and 0.7 Å of both atoms' shortest: C–Nb 19.1 per nm² at 2.23–2.55 Å, Ti–Nb 11.7 per nm² at 2.60–2.98 Å", "structure": {"cell_A": [[3.135, 0.0, 0.0], [0.0, 21.722, 0.0], [0.0, 0.0, 35.84]], "symbols": "Al Nb C Nb C Nb C Nb Al Nb C Nb C Nb C Nb Al Nb C Nb C Nb C Nb Al Nb C Nb C Nb C Nb Al Nb C Nb C Nb C Nb Al Nb C Nb C Nb C Nb Al Nb C Nb C Nb C Nb Al Nb C Nb C Nb C Nb Ti C Ti C Ti C Ti C Ti C Ti C Ti C Ti C Ti C Ti C Ti C Ti C Ti C Ti C Ti C Ti C Ti C Ti C Ti C Ti C Ti C Ti C Ti C Ti C Ti C Ti C Ti C Ti C Ti C Ti C Ti C Ti C Ti C Ti C Ti C Ti C Ti C Ti C Ti C Ti C Ti C Ti C", "substrate_atoms": 64, "positions_from_the_learned_potential_A": [[1.57, 0.9, 6.52], [3.13, 0.0, 8.72], [3.13, 1.81, 9.9], [1.57, 0.91, 11.2], [0.0, 21.71, 12.52], [3.13, 1.79, 13.84], [1.57, 1.02, 15.23], [0.0, 0.19, 16.45], [0.01, 3.62, 6.52], [1.57, 2.72, 8.72], [1.57, 4.53, 9.9], [3.13, 3.62, 11.2], [1.57, 2.69, 12.5], [1.57, 4.53, 13.75], [3.13, 3.64, 14.99], [1.56, 2.98, 16.27], [1.57, 6.33, 6.52], [3.13, 5.43, 8.72], [3.13, 7.24, 9.9], [1.57, 6.34, 11.2], [3.13, 5.44, 12.47], [3.13, 7.26, 13.77], [1.56, 6.28, 15.0], [3.13, 5.44, 16.23], [0.01, 9.05, 6.52], [1.57, 8.15, 8.72], [1.57, 9.96, 9.9], [3.13, 9.05, 11.2], [1.57, 8.16, 12.49], [1.57, 9.92, 13.89], [3.13, 8.97, 15.21], [1.56, 7.87, 16.3], [1.57, 11.76, 6.52], [3.13, 10.86, 8.72], [3.13, 12.67, 9.9], [1.57, 11.77, 11.2], [3.13, 10.85, 12.55], [3.13, 12.64, 13.9], [1.57, 11.68, 15.23], [0.0, 10.7, 16.43], [0.01, 14.48, 6.52], [1.57, 13.58, 8.72], [1.57, 15.39, 9.9], [3.13, 14.48, 11.2], [1.57, 13.57, 12.56], [1.57, 15.37, 13.92], [0.0, 14.47, 15.27], [1.57, 13.45, 16.4], [1.57, 17.19, 6.52], [3.13, 16.29, 8.72], [3.13, 18.1, 9.9], [1.57, 17.2, 11.2], [0.0, 16.3, 12.57], [3.14, 18.12, 13.91], [1.57, 17.24, 15.25], [0.0, 16.31, 16.42], [0.01, 19.91, 6.52], [1.57, 19.01, 8.72], [1.57, 20.82, 9.9], [3.13, 19.91, 11.2], [1.57, 19.02, 12.55], [1.57, 20.86, 13.9], [3.13, 20.03, 15.23], [1.57, 19.14, 16.39], [0.01, 3.9, 29.23], [1.57, 5.45, 29.32], [1.57, 5.45, 27.16], [0.0, 3.9, 27.17], [0.01, 3.9, 25.03], [1.57, 5.45, 25.04], [1.57, 5.45, 22.86], [0.01, 3.9, 22.83], [0.01, 3.89, 20.72], [1.57, 5.45, 20.63], [1.57, 5.44, 18.56], [0.0, 3.84, 18.09], [0.01, 0.79, 29.23], [1.57, 2.34, 29.32], [1.57, 2.35, 27.16], [0.0, 0.79, 27.17], [0.01, 0.8, 25.03], [1.57, 2.34, 25.04], [1.57, 2.35, 22.89], [0.01, 0.79, 22.89], [0.01, 0.75, 20.79], [1.57, 2.34, 20.73], [1.58, 2.16, 18.73], [0.0, 0.69, 18.62], [0.01, 19.41, 29.23], [1.57, 20.96, 29.32], [1.57, 20.97, 27.16], [0.0, 19.41, 27.17], [0.01, 19.41, 25.03], [1.57, 20.96, 25.04], [1.57, 20.96, 22.91], [0.01, 19.4, 22.89], [0.0, 19.39, 20.79], [1.57, 20.92, 20.78], [1.57, 20.9, 18.77], [0.0, 19.38, 18.35], [0.01, 16.31, 29.23], [1.57, 17.86, 29.32], [1.57, 17.86, 27.16], [0.0, 16.31, 27.17], [0.01, 16.31, 25.03], [1.57, 17.86, 25.04], [1.57, 17.86, 22.92], [0.01, 16.31, 22.91], [0.01, 16.31, 20.81], [1.57, 17.85, 20.78], [1.58, 17.8, 18.77], [0.01, 16.31, 18.61], [0.01, 13.21, 29.23], [1.57, 14.76, 29.32], [1.57, 14.76, 27.16], [0.0, 13.2, 27.17], [0.01, 13.21, 25.03], [1.57, 14.76, 25.04], [1.57, 14.77, 22.92], [0.01, 13.21, 22.89], [0.01, 13.24, 20.8], [1.57, 14.76, 20.77], [1.57, 14.83, 18.76], [0.0, 13.24, 18.32], [0.01, 10.1, 29.23], [1.57, 11.65, 29.32], [1.57, 11.66, 27.16], [0.0, 10.1, 27.17], [0.01, 10.1, 25.03], [1.57, 11.65, 25.04], [1.57, 11.66, 22.91], [0.01, 10.1, 22.89], [0.01, 10.15, 20.79], [1.57, 11.7, 20.79], [1.57, 11.72, 18.78], [0.01, 10.22, 18.61], [0.01, 7.0, 29.23], [1.57, 8.55, 29.32], [1.57, 8.55, 27.16], [0.0, 7.0, 27.17], [0.01, 7.0, 25.03], [1.57, 8.55, 25.04], [1.58, 8.56, 22.89], [0.01, 6.99, 22.83], [0.0, 7.01, 20.72], [1.57, 8.56, 20.73], [1.58, 8.75, 18.74], [3.13, 7.06, 18.06]], "relaxed_positions_A": [[1.57, 0.9, 6.52], [3.13, 0.0, 8.72], [3.13, 1.81, 9.9], [1.57, 0.91, 11.2], [-0.0, 21.72, 12.52], [3.13, 1.8, 13.86], [1.57, 1.0, 15.2], [-0.0, 0.17, 16.43], [0.01, 3.62, 6.52], [1.57, 2.72, 8.72], [1.57, 4.53, 9.9], [3.13, 3.62, 11.2], [1.57, 2.7, 12.5], [1.57, 4.52, 13.78], [3.13, 3.65, 15.01], [1.57, 2.96, 16.28], [1.57, 6.33, 6.52], [3.13, 5.43, 8.72], [3.13, 7.24, 9.9], [1.57, 6.34, 11.2], [3.13, 5.43, 12.47], [3.13, 7.24, 13.8], [1.57, 6.29, 15.0], [3.13, 5.44, 16.23], [0.01, 9.05, 6.52], [1.57, 8.15, 8.72], [1.57, 9.96, 9.9], [3.13, 9.05, 11.2], [1.57, 8.15, 12.5], [1.57, 9.94, 13.9], [3.13, 8.98, 15.17], [1.57, 7.88, 16.32], [1.57, 11.76, 6.52], [3.13, 10.86, 8.72], [3.13, 12.67, 9.9], [1.57, 11.77, 11.2], [3.13, 10.86, 12.53], [3.13, 12.63, 13.92], [1.57, 11.68, 15.21], [-0.0, 10.71, 16.41], [0.01, 14.48, 6.52], [1.57, 13.58, 8.72], [1.57, 15.39, 9.9], [3.13, 14.48, 11.2], [1.57, 13.57, 12.56], [1.57, 15.37, 13.93], [-0.0, 14.47, 15.23], [1.57, 13.47, 16.39], [1.57, 17.19, 6.52], [3.13, 16.29, 8.72], [3.13, 18.1, 9.9], [1.57, 17.2, 11.2], [-0.0, 16.29, 12.55], [3.13, 18.1, 13.92], [1.57, 17.22, 15.22], [-0.0, 16.3, 16.43], [0.01, 19.91, 6.52], [1.57, 19.01, 8.72], [1.57, 20.82, 9.9], [3.13, 19.91, 11.2], [1.57, 19.02, 12.55], [1.57, 20.84, 13.91], [3.13, 20.0, 15.21], [1.57, 19.12, 16.38], [0.0, 3.9, 29.28], [1.57, 5.45, 29.37], [1.57, 5.45, 27.21], [-0.0, 3.9, 27.22], [0.0, 3.9, 25.08], [1.57, 5.45, 25.08], [1.57, 5.45, 22.92], [0.0, 3.9, 22.87], [0.0, 3.88, 20.79], [1.57, 5.45, 20.65], [1.57, 5.44, 18.57], [-0.0, 3.82, 18.07], [0.0, 0.8, 29.28], [1.57, 2.35, 29.37], [1.57, 2.35, 27.21], [-0.0, 0.79, 27.22], [0.0, 0.8, 25.08], [1.57, 2.35, 25.08], [1.57, 2.34, 22.94], [0.0, 0.79, 22.93], [0.0, 0.74, 20.84], [1.57, 2.33, 20.76], [1.57, 2.12, 18.75], [0.0, 0.65, 18.65], [0.0, 19.41, 29.28], [1.57, 20.96, 29.37], [1.57, 20.97, 27.21], [-0.0, 19.41, 27.22], [0.0, 19.42, 25.08], [1.57, 20.96, 25.08], [1.57, 20.96, 22.96], [0.0, 19.41, 22.94], [0.0, 19.37, 20.88], [1.57, 20.91, 20.82], [1.57, 20.86, 18.8], [0.0, 19.35, 18.37], [0.0, 16.31, 29.28], [1.57, 17.86, 29.37], [1.57, 17.86, 27.21], [-0.0, 16.31, 27.22], [0.0, 16.31, 25.08], [1.57, 17.86, 25.08], [1.57, 17.85, 22.97], [0.0, 16.31, 22.95], [0.0, 16.31, 20.86], [1.57, 17.85, 20.82], [1.57, 17.8, 18.8], [0.0, 16.31, 18.66], [0.0, 13.21, 29.28], [1.57, 14.76, 29.37], [1.57, 14.76, 27.21], [-0.0, 13.21, 27.22], [0.0, 13.21, 25.08], [1.57, 14.76, 25.08], [1.57, 14.77, 22.98], [0.0, 13.22, 22.94], [0.0, 13.25, 20.89], [1.57, 14.77, 20.82], [1.57, 14.83, 18.79], [0.0, 13.26, 18.34], [0.0, 10.11, 29.28], [1.57, 11.66, 29.37], [1.57, 11.66, 27.21], [-0.0, 10.1, 27.22], [0.0, 10.11, 25.08], [1.57, 11.65, 25.08], [1.57, 11.66, 22.97], [0.0, 10.11, 22.93], [0.0, 10.16, 20.84], [1.57, 11.71, 20.82], [1.57, 11.76, 18.81], [0.0, 10.25, 18.65], [0.0, 7.0, 29.28], [1.57, 8.55, 29.37], [1.57, 8.56, 27.21], [-0.0, 7.0, 27.22], [0.0, 7.0, 25.08], [1.57, 8.55, 25.08], [1.57, 8.56, 22.94], [0.0, 7.0, 22.87], [0.0, 7.02, 20.79], [1.57, 8.57, 20.76], [1.57, 8.79, 18.75], [3.13, 7.07, 18.03]], "largest_force_eV_per_A": 0.028}, "run_times": ["structure search with the learned potential PET-MAD and D3 (148 atoms): 138 s on 16 vCPUs (AMD EPYC).", "r²SCAN+rVV10 relaxation of a slab in our DFT code, 5 runs (64 to 148 atoms): 78 to 1,304 s each on 16 vCPUs (Intel Xeon).", "r²SCAN+rVV10 single point of a slab in our DFT code, 5 runs (64 to 148 atoms): 31 to 601 s each on 16 vCPUs (Intel Xeon)."]}